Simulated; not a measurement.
{"formula": "C4H8ClNO2S", "space_group": "P2_1/c", "property": "spin–orbit splittings at the band edges", "method": {"name": "r²SCAN with spin–orbit coupling", "program": "dft", "known_error": "In our tests on 11 semiconductors with no atom heavier than tellurium, r²SCAN's split-off energies were typically 5% under the measured ones (in Carrier and Wei, arXiv:cond-mat/0403409), while its gaps are usually too narrow, and its spin splittings have had only one test against measurement (Sakano et al., arXiv:1205.3005)."}, "notes": ["The bands, and so the gap, were made self-consistent with spin–orbit coupling, with no atom moved.", "The crystal has an inversion, which with time reversal keeps every level twofold, so no band's spins are split.", "Coordinates of k are in the reciprocal axes of the conventional cell.", "The remaining notes are on the crystal's structure and ground state.", "In a crystal of molecules, the gap in r²SCAN+rVV10 was typically 35 to 45% narrower than by G₀W₀ in our tests."], "values": {"r²SCAN_gap_without_the_coupling_eV": 3.71, "r²SCAN_gap_with_the_coupling_eV": 3.71, "valence_top_at": "near k = (0, 0.33, 0)", "conduction_bottom_at": "near k = (0.17, 0, 0)", "valence_spin_splitting_meV": 0, "valence_spin_splitting_coefficient_α_eV_Å": 0, "conduction_spin_splitting_meV": 0, "conduction_spin_splitting_coefficient_α_eV_Å": 0}, "structure": {"cell": {"a": 5.912, "b": 7.968, "c": 14.754, "beta": 90.89}, "sites": [["C", "4e", 0.0296, 0.2185, 0.4857], ["C", "4e", 0.107, 0.6694, 0.4648], ["C", "4e", 0.1313, 0.5337, 0.3151], ["C", "4e", 0.2149, 0.1718, 0.5354], ["H", "4e", 0.0105, 0.6743, 0.0817], ["H", "4e", 0.0155, 0.5142, 0.258], ["H", "4e", 0.179, 0.0868, 0.8447], ["H", "4e", 0.2831, 0.5988, 0.2932], ["H", "4e", 0.3479, 0.0878, 0.5153], ["H", "4e", 0.3436, 0.6354, 0.5529], ["H", "4e", 0.3828, 0.6424, 0.7028], ["H", "4e", 0.4672, 0.6919, 0.1544], ["O", "4e", 0.2981, 0.5997, 0.4881], ["O", "4e", 0.3772, 0.7054, 0.6456], ["N", "4e", 0.0176, 0.634, 0.3831], ["S", "4e", 0.2268, 0.2388, 0.1395], ["Cl", "4e", 0.3628, 0.5372, 0.834]], "relaxed_in": "r²SCAN+rVV10", "starting_structure": "a measured one from the Crystallography Open Database"}, "ground_state": {"method": "r²SCAN+rVV10", "program": "dft", "energy_above_hull_meV_per_atom": 199, "magnetic_order": "none"}, "notes_on_the_results": {"notes": ["Without the coupling, neither edge is a threefold level that lies clear of the other bands, so no split-off energy is given."]}, "run_times": {"this_property": ["r²SCAN single point, 2 runs (68 atoms): 10 s (18 k-points) and 21 s (60 k-points) on 16 vCPUs (Intel Xeon).", "r²SCAN single point with band energies, 2 runs (68 atoms, 18 k-points): 19 s (bands at 24 k-points) and 34 s (bands at 43 k-points) on 16 vCPUs (Intel Xeon).", "r²SCAN+SOC single point with band energies (68 atoms, 18 k-points, with a search for the band edges over many further k-points): 20 s on 16 vCPUs (AMD EPYC).", "Together these used 28 vCPU-minutes."]}}